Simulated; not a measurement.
{"formula": "LaNi6Si4", "space_group": "P-6m2", "property": "orbital make-up of the electronic states", "method": {"name": "r²SCAN, with Löwdin's projections of the states", "program": "our DFT code", "known_error": "In our tests on 61 crystals, our DFT code and VASP agreed within 0.05 eV on a centre and 1 point on a share nine times in ten, but another choice of orbitals often changes a share by 10 to 60% of itself, and typically moves a centre by 0.1 eV, or by 0.3 for an early metal's d and 0.7 for a metal's p."}, "notes": ["Our DFT code projects the states on free atoms' orbitals, made orthogonal by Löwdin's method, and our own script averages over energy, so counts and shares are approximate.", "A shell's centre is the mean energy of the middle 80% of its filled states, over all its element's atoms, and its marks are the means around their 10% and 90% points. Its count includes its share of the bonds, so a formally empty shell has one too.", "Energies are from the Fermi level, and states are counted down to −12 eV, or −17 for La 5d and Si 3p. A shell may have gaps between its marks, so its centre is a mean and needn't be a level. Weight in a distant band can pull a mark far out, and the centre too.", "Densities of states are of both spins, and are converged to about 5%, except beside narrow peaks and in dips. Those at the Fermi level are averaged over about 0.1 eV, so beside a steep edge they take in its tail.", "The rest of the states lies in shells that aren't named, such as most elements' outer s, or in no orbital, as between the atoms. Most metals' empty p shells aren't projected on, so their neighbours' counts and shares take in part of that weight.", "The d shell of La is wide enough to take in part of the neighbours' states, so its weight in the filled states and at the Fermi level can be too high.", "The f shell of La is empty in the free atom, so its count is mixed in from other states, and its weight in the filled states and at the Fermi level depends much on the projection."], "structure": {"cell": {"a": 6.617, "c": 3.769}, "sites": [["La", "1a", 0, 0, 0], ["Ni", "3j", 0.5354, 0.4646, 0], ["Ni", "3k", 0.207, 0.793, 0.5], ["Si", "1c", "1/3", "2/3", 0], ["Si", "3k", 0.7979, 0.2021, 0.5]], "relaxed_in": "r²SCAN", "starting_structure": "a calculated one from the Alexandria database"}, "values": {"filled_shells": {"La 5d": {"electrons_per_atom": 2.6, "centre_eV": -3.27, "lower_mark_eV": -8.1, "upper_mark_eV": -0.5}, "La 4f": {"electrons_per_atom": 0.2, "centre_eV": -2.3, "lower_mark_eV": -5.5, "upper_mark_eV": -0.4}, "Ni 3d": {"electrons_per_atom": 8.9, "centre_eV": -2.4, "lower_mark_eV": -4.2, "upper_mark_eV": -1.1}, "Si 3p": {"electrons_per_atom": 3.0, "centre_eV": -4.34, "lower_mark_eV": -8.3, "upper_mark_eV": -1.3}}, "states_at_the_fermi_level_per_eV_per_atom": 0.54, "mean_states_per_eV_per_atom_in_ranges_from_the_fermi_level": {"−1.5 to 0 eV": 0.65, "−0.3 to 0 eV": 0.52, "0 to 0.3 eV": 0.6, "0 to 1.5 eV": 0.38}, "shares_at_the_fermi_level_percent": {"Ni 3d": 57, "Si 3p": 21, "La 5d": 11, "La 4f": 1, "the rest": 10}, "states_at_the_fermi_level_per_eV_per_atom_of_its_element": {"La 5d": 0.67, "La 4f": 0.061, "Ni 3d": 0.56, "Si 3p": 0.31}}, "ground_state": {"method": "r²SCAN", "program": "our DFT code", "energy_above_hull_meV_per_atom": 49, "magnetic_order": "none"}, "notes_on_the_results": {"notes": ["Within 1.5 eV of the Fermi level the density of states, per eV and atom and averaged over about 0.1 eV, is highest (1.44) at the lower end of that range. Within 1.5 eV of the Fermi level it is lowest (0.21) at +0.95 eV."]}, "run_times": {"this_property": ["Our DFT code, r²SCAN single point with density of states (11 atoms, 360 k-points, 2,448-point k-mesh for the density of states): 27 s on 16 vCPUs (AMD EPYC)."]}}